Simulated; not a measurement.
{"formula": "NbV2Mn3", "space_group": "P4/mmm", "property": "magnetocrystalline anisotropy and orbital moments", "method": {"name": "r²SCAN with spin–orbit coupling, in the projected form, by second variation, summed by tetrahedra", "program": "dft", "known_error": "On 20 ferromagnetic metals in our tests, given their measured structures and orders, it had the measured easy direction for 16 and the anisotropy constant within a factor of two for 10, but another order can reverse its sign. r²SCAN has no unique form for spins that can tilt. On 60 random magnets with small cells, in the DFT code but with smearing, older PAW data and coarser k-meshes, the spin–orbit part in its multicollinear form, which we trust less, differed from the projected form's by a median of 21%, and had the other sign for 6. In the projected form, second variation came within 10% of self-consistent runs for 56 of the 58 of those that had both."}, "notes": ["The anisotropy is for 0 K, and includes the dipolar energy. We haven't tested the orbital moments against measurements.", "The remaining notes are on the crystal's structure and ground state.", "r²SCAN can give a metal moments that are too large, or that the real one lacks, and can choose the wrong order.", "r²SCAN's large moments on V made several metals' volumes over 5% too large in our tests."], "values": {"anisotropy_constant_MJ_per_m3": 0.39, "anisotropy_energy_meV_per_magnetic_atom": 0.041, "easy_axis": "c", "direction_is_clear_of_the_k_point_error": true, "orbital_moments_μB": {"spins along c": {"V": -0.022, "Mn1": 0.009, "Mn2": 0.004}, "spins along a": {"V": -0.023, "Mn1": 0.008, "Mn2": 0.008}}}, "structure": {"cell": {"a": 2.952, "c": 9.713}, "sites": [["Nb", "1a", 0, 0, 0], ["V", "2g", 0, 0, 0.3439], ["Mn", "1d", 0.5, 0.5, 0.5], ["Mn", "2h", 0.5, 0.5, 0.1953]], "relaxed_in": "r²SCAN", "starting_structure": "a calculated one from the Alexandria database"}, "ground_state": {"method": "r²SCAN", "program": "dft", "energy_above_hull_meV_per_atom": 14, "magnetic_order": "antiferromagnetic"}, "notes_on_the_results": {"notes": ["In the calculated order, spins are opposed in all of the Mn2–V pairs at 2.54 Å and in all of the Mn1–V pairs at 2.58 Å. An element's sites are numbered as they come in the structure. The real crystal's pattern can be another.", "Spin–orbit coupling is added to the collinear state by second variation. In r²SCAN the spin moments within atomic spheres are V ±1.97, Mn1 ±2.73, Mn2 ±2.95 μB. The magnetic atoms are taken to be those of V, Mn1 and Mn2.", "The easy axis is c. Spins at right angles to it, along a, cost 0.041 meV per magnetic atom more, so K = 0.389 MJ/m³, to within about 0.004 from the k-points and how they are summed.", "In meV per magnetic atom, the energy along a less that along c is made of +0.065 from spin–orbit coupling in second variation with smearing, +0.001 from removing the smearing and −0.025 from the dipolar fields between the atoms (without a sample's shape). Half the change in each element's spin–orbit energy is Nb +0.036, V +0.004, Mn +0.026. That splits what two elements cause together equally between them, and would add up to the first part if second order were exact.", "Orbital moments are means over a site's atoms, projected on orthogonalised (Löwdin) atomic orbitals, in second variation, and positive where parallel to the atom's spin.", "The dipolar part is summed over the spin density of the run without spin–orbit coupling. It leaves out each atom's field on itself, taking an atom to be all the points that lie nearest to it. With touching spheres as the atoms, it would be −0.024 meV per magnetic atom, in place of −0.025.", "In its projected form, r²SCAN sees the spin density only along the direction that is being tested, so a tilt of the spins away from that direction has no exchange field.", "The finest k-mesh has 1,936 points. The directions' energies are summed on it by tetrahedra, which have no smearing but converge more slowly with the k-mesh. The density, the spin and orbital moments and the elements' shares have a Gaussian smearing of 0.1 eV. The PAW data and the cutoff, of 528 eV, are the defaults of the DFT code."]}, "run_times": {"this_property": ["r²SCAN single point (12 atoms, 242 k-points, spin-polarised): 35 s on 4 vCPUs (Intel Xeon).", "NumPy and SciPy, dipolar sum over the spin density: 8 s on 4 vCPUs (Intel Xeon).", "r²SCAN single point with force-theorem magnetic anisotropy, continued from the converged state, 2 runs (12 atoms, 242 k-points, spin-polarised): 2.6 min and 7.4 min (1,936-point k-mesh for the non-self-consistent bands) on 4 vCPUs (Intel Xeon).", "Together these used 43 vCPU-minutes."]}}